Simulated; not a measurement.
{"formula": "Zn3GaCr8S16", "space_group": "R3m", "property": "magnetic moments under pressure", "method": {"name": "r²SCAN, from cells of slightly less and more volume with the shape and atoms relaxed, at 0 K", "program": "dft", "known_error": "In our tests of r²SCAN on three strongly magnetic metals, the net moment's fall with pressure was within 12% of the measured one in two of them, but three times too small in YFe₂, and in 29 crystals whose d ln m/d ln V was 1 or more, another meta-GGA found no magnetic order in half, and typically differed by a factor of two in the rest."}, "notes": ["The remaining notes are on the crystal's structure and ground state.", "Without a U, r²SCAN can turn an insulating sulfide or selenide with moments into a metal, as r²SCAN did GaV₄S₈ in our tests, though most such metals had no gap in HSE06 either.", "r²SCAN can give a metal moments that are too large, or that the real one lacks, and can choose the wrong order."], "structure": {"cell": {"a": 7.074, "c": 34.644}, "sites": [["Zn", "3a", 0, 0, 0], ["Zn", "3a", 0, 0, 0.125], ["Zn", "3a", 0, 0, 0.4999], ["Ga", "3a", 0, 0, 0.6248], ["Cr", "3a", 0, 0, 0.3135], ["Cr", "3a", 0, 0, 0.8121], ["Cr", "9b", 0.1654, 0.8346, 0.8954], ["Cr", "9b", 0.1659, 0.8341, 0.3959], ["S", "3a", 0, 0, 0.1924], ["S", "3a", 0, 0, 0.4327], ["S", "3a", 0, 0, 0.6917], ["S", "3a", 0, 0, 0.9327], ["S", "9b", 0.154, 0.846, 0.769], ["S", "9b", 0.1544, 0.8456, 0.2695], ["S", "9b", 0.1791, 0.8209, 0.0225], ["S", "9b", 0.1793, 0.8207, 0.5222]], "relaxed_in": "r²SCAN", "starting_structure": "a guess, made by putting other elements into another crystal's structure, and relaxing or resizing it with learned potentials"}, "values": {"log_moment_slope_with_log_volume": 0.56, "hydrostatic_bulk_modulus_GPa": 91.4}, "ground_state": {"method": "r²SCAN", "program": "dft", "energy_above_hull_meV_per_atom": 8, "magnetic_order": "ferromagnetic"}, "notes_on_the_results": {"notes": ["With 2% less and more volume (steps of 0.02 in ln V), and the shape and atoms relaxed, in the same magnetic order, the pressure changes by +1.88 and −1.77 GPa, which is a bulk modulus of 91.4 GPa. Each 1% of volume changes a by 0.34% and c by 0.33%.", "The integral of the spin density's size, which is 0.96 μB per atom, changes by −1.36% when squeezed and by +0.90% when stretched, so d ln m/d ln V is 0.56. The net moment changes by −0.173 and +0.021 μB per formula unit.", "The remaining notes are on the crystal's structure and ground state.", "The ground state's Fermi level lies about 1.0 eV above a gap of about 0.6 eV, with 1 electron between them for every 28 atoms."]}, "run_times": {"this_property": ["r²SCAN relaxation in a fixed cell, 5 runs (28 atoms, 196 k-points, spin-polarised): from 86 s (3 steps) to 2.1 min (4 steps) on 16 vCPUs (AMD EPYC), summing to 8.7 min."]}}